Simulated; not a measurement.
{"formula": "Nb2B3", "space_group": "Cmcm", "property": "surface energy and work function", "of": {"face": "(1 1 0)", "termination": "Nb, with Nb at 0.43 Å and B at 0.87 Å beneath it as cut"}, "method": {"name": "r²SCAN on a slab", "program": "dft", "known_error": "In our r²SCAN tests, work functions were 0.2 eV too low on average and up to 0.7 (37 faces of 16 crystals), and five elements' mean surface energies within 21% of measurement; compounds' are untested."}, "notes": ["The surface stress is rough: in our test on one face of a metal, it went from 0.8 to 1.9 N/m with the mesh and the thickness.", "The cut breaks 58.2 Nb–B (2.37 to 2.50 Å) and 25.9 Nb–Nb (2.93 to 3.31 Å) bonds per nm², for the two new faces together.", "The slab is bare and stoichiometric. A learned potential (PET-OMat) chose its cut and starting positions, from which r²SCAN relaxed it. A reconstruction may have been missed, and no other thickness was tried."], "values": {"surface_energy_J_per_m2": 3.65, "work_function_eV": 4.13, "tensile_surface_stress_averaged_over_directions_N_per_m": 2.5, "outer_atoms_move_out_from_slab_middle_A": {"Nb": -0.2}}, "structure": {"cell": {"a": 3.308, "b": 19.487, "c": 3.128}, "sites": [["Nb", "4c", 0, 0.0689, 0.25], ["Nb", "4c", 0, 0.7975, 0.25], ["B", "4c", 0, 0.3844, 0.25], ["B", "4c", 0, 0.477, 0.25], ["B", "4c", 0, 0.6652, 0.25]], "relaxed_in": "r²SCAN", "starting_structure": "a calculated one from the Materials Project", "slab": {"atoms": 40, "thickness_A": 13.0, "surface_cell": {"a": 3.13, "b": 9.88, "gamma": 90.0}}}, "ground_state": {"method": "r²SCAN", "program": "dft", "energy_above_hull_meV_per_atom": 0, "magnetic_order": "none"}, "run_times": {"this_property": ["The learned potential PET-OMat, first guess at the structure, which DFT may not use (10 atoms): 8 s on 4 vCPUs (AMD EPYC).", "The learned potential PET-OMat, screening and relaxations of candidate slabs, 3 runs (at most 112 atoms): from 29 s (1 face) to 3.8 min (14 faces) on 16 vCPUs, summing to 5.6 min.", "r²SCAN relaxation in a fixed cell, 3 runs (cell with vacuum): from 35 s (20 atoms, 132 k-points, 4 steps) to 3.8 min (50 atoms, 32 k-points, 7 steps) on 16 vCPUs (AMD EPYC), summing to 6.0 min.", "r²SCAN single point, 6 runs: from 8 s (10 atoms, 2,142 k-points) to 54 s (40 atoms, 108 k-points, cell with vacuum) on 16 vCPUs, summing to 2.7 min.", "Together these used 3.8 vCPU-hours.", "These runs were for 3 cuts of its faces together."]}}